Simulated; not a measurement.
{"formula": "NiIrO4", "space_group": "I4_1md", "property": "surface energy and work function", "of": {"face": "(1 0 0)", "termination": "O, with NiIrO2 at 1.22 Å beneath it as cut"}, "method": {"name": "r²SCAN on a slab", "program": "dft", "known_error": "In our r²SCAN tests on four faces of Fe and Ni, work functions were 0.25 to 1.0 eV too low, and Fe's mean surface energy matched measurement; other magnets' are untested."}, "notes": ["The slab was started in the crystal's magnetic order, and no other was tried at the face.", "The surface stress is rough: in our test on one face of a metal, it went from 0.8 to 1.9 N/m with the mesh and the thickness.", "The moments are sizes, for each element's outermost atoms, however deep those lie. Each is within a sphere whose radius is about 0.4 of its atom's shortest bond, so a change in that bond at the face changes the value by that alone.", "The cut breaks 5.2 Ir–O (1.90 Å) and 5.2 Ni–O (1.88 Å) bonds per nm², for the two new faces together.", "The slab's atoms weren't shaken in DFT, so any distortion that orders the orbitals at the face may have been missed. In our tests with a U on six faces whose ions have a choice of orbitals, shaking lowered two surface energies, by 12 and 23%.", "The slab is bare and stoichiometric. A learned potential (PET-OMat) chose its cut and starting positions, from which r²SCAN relaxed it. A reconstruction may have been missed, and no other thickness was tried.", "The values leave out spin–orbit coupling.", "The remaining notes are on the crystal's structure and ground state.", "Without a U, r²SCAN can turn an insulating oxide or halide with moments into a metal.", "r²SCAN can give a metal moments that are too large, or that the real one lacks, and can choose the wrong order."], "caution": "Some of these results are doubtful; see the notes after them.", "structure": {"cell": {"a": 6.229, "c": 6.12}, "sites": [["Ni", "4a", 0, 0, 0], ["Ir", "4a", 0, 0, 0.4902], ["O", "8b", 0, 0.1975, 0.2453], ["O", "8b", 0, 0.1951, 0.741]], "relaxed_in": "r²SCAN", "starting_structure": "a calculated one from the Alexandria database", "slab": {"atoms": 48, "thickness_A": 12.5, "surface_cell": {"a": 6.12, "b": 6.23, "gamma": 90.0}}}, "values": {"surface_energy_J_per_m2": 1.32, "work_function_eV": 6.48, "tensile_surface_stress_averaged_over_directions_N_per_m": 0.7, "outer_atoms_move_out_from_slab_middle_A": {"O": 0.06}, "moment_within_spheres_of_topmost_atoms_μB": {"Ni": {"least": 1.1, "greatest": 1.43}}, "their_moment_within_spheres_in_the_crystal_μB": {"Ni": 1.07}}, "ground_state": {"method": "r²SCAN", "program": "dft", "energy_above_hull_meV_per_atom": 0, "magnetic_order": "ferromagnetic"}, "notes_on_the_results": {"notes": ["In r²SCAN+U (U = 2.4 eV on Ni) the crystal is a metal. Here it's relaxed and cut without the U, which our slabs keep only for closed shells, or for magnets with a clear gap. The slab's d or f electrons may still have settled in other orbitals than the crystal's, which isn't checked directly."]}, "run_times": {"this_property": ["The learned potential PET-OMat, first guess at the structure, which DFT may not use (12 atoms): 10 s on 4 vCPUs (Intel Xeon).", "The learned potential PET-OMat, screening and relaxations of candidate slabs, 3 runs (at most 96 atoms): from 66 s (1 face) to 9.2 min (13 faces) on 16 vCPUs, summing to 14 min.", "r²SCAN relaxation in a fixed cell, 4 runs (spin-polarised, cell with vacuum): from 1.7 min (36 atoms, 49 k-points, 7 steps) to 5.2 min (72 atoms, 28 k-points, 7 steps) on 16 vCPUs, summing to 17 min.", "r²SCAN single point, 8 runs (spin-polarised): from 51 s (12 atoms, 1,815 k-points) to 9.2 min (24 atoms, 990 k-points) on 16 vCPUs, summing to 30 min.", "Together these used 16 vCPU-hours.", "These runs were for 4 cuts of its faces together."]}}